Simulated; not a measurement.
{"film": "Co", "face": "Co(0001)", "precursor": "Co(acac)2", "co_reactants": ["CH3CH(CH3)OH"], "abbreviations": {"Hacac": "acetylacetone (enol), C5H8O2", "acac": "acetylacetonate, C5H7O2"}, "about": "A calculated cycle of thermal atomic layer deposition (ALD), in growth on one face of the film itself, so it says nothing of nucleation on another material. Its values are calculated, and use a measurement only where they say so. The precursor and the process may never have been tried, and volatility wasn't calculated. * marks an adsorbed species, (g) a gas and (s) a solid. Formulas show which atoms are joined, and no multiple bonds.", "caveat": "In rev-vdW-DF2's tests of this slab with Cl, CO and an adatom, a finer k-mesh than the energies' moved an energy of adsorption by up to 0.02 eV (1.2%), a wider cell (where the site was the same) by 0.01 eV (0.7%), and more held layers by 0.02 eV (0.9%), where the percentages are of those energies' mean size. r²SCAN+rVV10 makes the clean slab a stronger magnet than rev-vdW-DF2 does (1.80 μB an atom against 1.67), and can stand apart on it: counted from CH₄ and H₂, it puts a C atom 0.67 eV higher, against at most 0.13 on the pure metals without spin.", "series": ["Thermal ALD on Co(0001) with CH3CH(CH3)OH, in which the metal's precursor changes", "Thermal ALD on Co(0001) from Co(acac)2, in which the co-reactant changes", "Thermal ALD from Co(acac)2 and CH3CH(CH3)OH, in which the film or its face changes"], "conditions": "Co(acac)2 at 10 Pa for 2 s, then CH3CH(CH3)OH at 100 Pa for 10 s, each followed by 5 s in vacuum.", "method": {"slab": "The slab was cut from the crystal at rev-vdW-DF2's lattice (a = 2.478, c = 4.003 Å), and is 6.0 Å thick, with its lowest 50% of atoms held. It's a magnet in rev-vdW-DF2, with up to 1.7 μB on an atom, and the learned potentials that proposed its structures take no spin.", "dft": "Plane-wave PAW DFT in our DFT code. Each adsorbed fragment and each step was calculated alone on a slab about 11 to 14 Å wide. Learned potentials proposed poses and paths, and rev-vdW-DF2 gave the structures and the adsorbates' harmonic vibrations. r²SCAN+rVV10, optB88-vdW and RPBE are single points on those. optB88-vdW is close kin to rev-vdW-DF2, so their agreement shows little. RPBE has no dispersion, and can leave a molecule unbound on those structures, which acts as a false barrier to its landing, so its kinetics means little for bulky precursors.", "network": "The steps were listed by rule: the loss of each ligand, the scissions of small fragments, chosen transfers of H and of ligands, and the ways to volatile products. A step outside that list may be faster. A metal complex or silane that any of our cycles doses is taken only in the pose in which it lands, even where a step makes it on the face. Some have a form that is lower by 0.2 to about 2 eV, so such a step can be far too slow. A larger ligand breaks down only by the one or two routes that a rough search with the learned potential PET-MAD found easiest, and takes H in one order. That choice matters: for one Ru precursor, adding other cycles' carbon fragments cut the growth 7 to 600 times, and the precursor's own deposition thousands of times.", "rates": "Harmonic transition-state theory, on the adsorbates' own modes less a saddle's lowest, with those under 50 cm⁻¹ raised to that, and ideal gases with their full entropy. There's no tunnelling, and equivalent paths count once. Diffusion and a molecule's landing in its adsorbed state are assumed to have no barrier. An atom joins or leaves a solid, with no barrier, as a bare adatom. On a flat face a lone one usually lies well above the solid, so the last ligand may leave more easily at a real step or island. A metal atom can also do so with one of the face's O, as at a kink, and in a further run with one halogen. Either can give etching, which may or may not be real. Where DFT's layers of a compound film's own elements, or of Al or Zn, gather into islands, atoms also pass straight between those and the solids, which can speed etching as well as growth, though a step's values are a lone adatom's. Other atoms first have to leave theirs.", "simulation": "Our own mean-field rate equations, with 15 sites a nm² and nothing fitted to measurements, ran from the clean face for up to 100 cycles. Residues can go on building up for thousands, so even a growth that isn't marked as still changing may later fall, or stop. By-products never return, one with a metal, Si or B but no C or H leaves no faster than its vapour pressure in that functional allows (where it isn't also a reactant, and the calculated solids and 100 Pa of O2 can make it up; RPBE's is often many powers of ten above the others', and can give false etching), and the face keeps its structure. In a cycle, residues stay on top and block the face, and a solid that their chemical potentials favour is only noted. The precursor was also run by itself, on the steps that all its cycles on this face share, and once more with its metal's carbides, nitrides, oxides and phosphides free to grow and one atomic layer of the film within reach. Any carbon of its own can also become graphite, with no barrier, in a third such run, and in no other. In those three its own O, and its N except on a nitride, are crowded as its other fragments are. No other solid has a surface of its own, so the model can miss the growth of an oxide that ends a real window. The cycles ended sooner only where they repeated exactly, or were very slow to integrate. Any others are marked as still changing if their deposit varied by over 5% plus 0.005 atoms a nm² in the last 30, unless they swing. A swing's mean can depend on the time steps. Bare foreign adatoms that are under 1e-20 a site name no solid, unless the face also holds islands of them, or bare carbon chains.", "crowding": "A fragment's binding weakens as in DFT's layers of it, or of one with the same two or more atoms other than H, and steeply beyond the densest, which a small cell can make too sharp for a large ligand. Any other, and NH3, is raised by the layer's spreading pressure times its van der Waals footprint, and if it's volatile by at most its binding. Any attraction in DFT's layers is left out, unless single atoms gather into islands. A gas with a calculated vapour pressure counts as volatile above 1e-4 Pa, a sharp switch that can itself start or stop the growth. Only this cycle's own layers lend their curves, so another cycle on this face may crowd the same fragment differently. A molecule that may lie on top of the layer takes almost no room, so one that evaporates slowly can pile up past a layer. A metal complex's saddle is raised as its reactants are, and any other by the mean of its two sides. There are no hydrogen bonds between unlike species, so NH3 and H2O are hindered too much. In 5678 of our rev-vdW-DF2 calculations of a fragment or a saddle in a layer of another, made after this rule was chosen, the mean rise was 0.52 eV, and 0.80 eV by this rule, whose mean error was 0.50 eV (77% of the rises' mean size). 40% of those layers were of O, CO, Cl or F, and 75% on pure metals. A full layer can jam, since a step's products need their whole size in it, which can give a false lack of growth. Growth can be very sensitive to those sizes: making one residue 7% smaller cut one cycle's a hundredfold, and giving fragments that differ only in H their own sizes, in place of one, moved some onsets by over 200 K, in several functionals alike. The model also assumes that H crowds only H, that bare metal atoms crowd only each other, that a co-reactant's own O, N, halogen, Si, B, Al or Zn species crowd only each other (but for O beside a halide or oxide precursor), and that all the rest crowd each other. In DFT's layers those groups do crowd each other. The assumption stands in for a real layer's defects and for reactions on top of it, so the groups' amounts can add up to more than a real face holds. One further run has a single group. Where a layer was calculated in two cells, and its lone fragment binds more strongly in the wider one than in the narrower, that gain is left out, as is any smaller repulsion."}, "checks_against_measurements": ["This model missed our pass mark against published processes (70% of each outcome right, and temperatures within 50 K, better than guessing their median and 75% in order). So did an earlier version, whose cases guided its changes. It ran at its own doses, on flat faces, and is fitted to no case, but wasn't built blind to any. Growth counted, self-limited or not, at any temperature that the paper tried, unless one foreign solid stayed favoured. The figures are rev-vdW-DF2's. Its new cases are too few for a pass. Of 6 processes that grew the metal, it grew it in 3, but all of those are just old cases with one more dose. In 6 that grew an oxide or a nitride, it grew no metal, but nothing else either. For 7 precursors, its temperatures of decomposition were a mean 219 K from the published ones (42% of the absolute temperature; +162 K with its sign), or 120 K (23%; +40 K) if their carbon can become graphite, against 85 K for guessing their median. Many of the published ones are only upper bounds, and one is disputed. On the old cases, which are no test of the changes, it grew the metal in 19 of the 24 that did (RPBE in 4, and rev-vdW-DF2 in 2 if every adsorbate crowds every other), and wrongly in 3 of the 11 that didn't. It was off by 78 K (16%; +58 K) in 18 lowest reported temperatures of growth, against 47 K for guessing, and by 267 K (50%; +255 K) in 8 of decomposition, or 126 K (24%; +37 K) with graphite, against 86 K. Temperatures outside 50 to 650 °C count as those ends, and without graphite 9 of the 15 precursors didn't decompose below 650 °C. Most of the processes that grew the metal burn the ligands of Ru, Rh or Ir, and none confirms the model's growth from a chloride, or of a silicide or an aluminide.", "The model also missed our pass mark on published processes for Co, Cu, Ni, Pt, W and four nitrides, with no silicide or aluminide among them. They were listed beforehand, but the model was then changed after runs on closely related cycles, and a few weren't calculated. In rev-vdW-DF2 it grew the metal in 13 of 15 that did (7 if every adsorbate crowds every other, and 4 in RPBE), though two of those were only a Cu precursor's own decomposition. The count stayed at 13 until more of nitrogen's steps were added, which made it 14, but that came after these results had been seen, so the gain is no test. It grew the metal in just 2 of 12 more that had been set aside as poorer tests. It grew a conducting nitride in 2 of 10 that did, and only from 450 °C. Of 28 that gave an oxide, another nitride or nothing, it wrongly grew the conductor in 11 (4 with that crowding), and nothing in 14. With O₂ or O₃ as the only co-reactant, all 12 processes of Co, Cu, Ni and W really gave oxides, but it gave the metal in 7. It was off by a mean 122 K (23% of the absolute temperature; +89 K with its sign) in 11 lowest reported temperatures of growth, most of all on the nitrides, against 79 K for guessing their median. In 11 temperatures of decomposition, many only bounds and none on Cu or Ni, it was off by 264 K (51%; +264 K), or 135 K (26%; +84 K) with graphite, against 66 K. Those figures count as 650 °C the 2 that didn't grow below that, and the 7 that didn't decompose (1 with graphite).", "Against the tabulated enthalpies of 26 whole reactions of 12 precursors (halides, carbonyls and RuO₄), for each molecule of precursor, the mean absolute error was 1.57 eV (47% of the mean size) in rev-vdW-DF2, 1.59 (47%) in r²SCAN+rVV10, 1.94 (57%) in optB88-vdW and 1.76 (52%) in RPBE. Every one was too far uphill in every method, so the methods' spread doesn't show this error. VASP repeated three of them in all but RPBE, and was a further 0.05 to 0.36 eV uphill (2% to 13% of the error). In rev-vdW-DF2, 93 differences between them of over 0.3 eV (5.1 on average) were 15% off, and 95% had the right sign. So rev-vdW-DF2 missed our pass mark (0.5 eV and 15%). For 3 that burn two precursors' ligands, the mean absolute error was 5.53 eV (8.9% of the mean size) in rev-vdW-DF2, 4.46 (7.1%) in r²SCAN+rVV10, 5.67 (9.1%) in optB88-vdW and 4.88 (7.8%) in RPBE. So rev-vdW-DF2 missed our pass mark (the same).", "Against 15 barriers of small molecules on Ru, Rh, Ir and NiAl, derived from measurements (three are those of functionals that match molecular beams, one of them RPBE), the mean absolute error was 0.41 eV (46% of the mean size) in rev-vdW-DF2, 0.50 (55%) in r²SCAN+rVV10, 0.35 (39%) in optB88-vdW and 0.16 (18%) in RPBE. On average rev-vdW-DF2 put the 7 from the gas 0.56 eV (77%) too low, the 5 splittings on the surface 0.29 eV (31%) too low and the 3 recombinations 0.28 eV (22%) too high. In rev-vdW-DF2, 29 differences between them of over 0.2 eV (0.87 on average) were 58% off, and 86% had the right sign. So rev-vdW-DF2 missed our pass mark (0.2 eV and 25%, with differences under 50% off and 85% right in sign). RPBE met it. Trends between faces are barely tested. No measured case had a halogen, a precursor or a large ligand, or was on Mo or a silicide.", "Against 9 binding energies of H, O and small molecules on Ru, Rh and Ir, derived from measurements, the mean absolute error was 0.33 eV (29% of the mean size) in rev-vdW-DF2, 0.49 (43%) in r²SCAN+rVV10, 0.33 (29%) in optB88-vdW and 0.29 (25%) in RPBE. In rev-vdW-DF2, all of them were too strong. RPBE's error is mostly that of NH₃ and two alkanes, which it binds too weakly or not at all. In rev-vdW-DF2, 7 differences between them of over 0.2 eV (0.61 on average) were 25% off, and 100% had the right sign. So rev-vdW-DF2 missed our pass mark (0.2 eV and 25%, with differences under 50% off and 85% right in sign). Trends between faces are barely tested. No measured case had a halogen, a precursor or a large ligand, or was on Mo or a compound."], "this_network": {"fragments": 71, "steps": {"with a saddle": 92, "with no saddle on their lowest proposed path": 3, "with an estimated top": 4}, "layers": 11}, "how_steps_are_given": "Each functional's list is the reaction energy and the barrier (electronic, in eV), and log10 of the rate constant per second at 200, 300 and 400 °C. All are for the bare face, and count from reactants that lie apart, so crowding changes them. A rate is the constant times each reactant's coverage, and a landing's is for one site at its dose's pressure. The bonds and the prefactor are rev-vdW-DF2's, and the prefactor goes with the electronic barrier at 300 °C. The lists of fastest steps rank only scissions, chosen transfers and desorption, and not additions or most other reverse steps, which may be faster.", "cycle": {"simulation": "rev-vdW-DF2's at 400 °C", "outcome": "no growth of Co, with solid C favoured", "route": "A closed route for one unit of film, which doesn't run at any useful rate. It's pieced together from the commonest steps in any of that simulation's cycles, with a preference for taking up a co-reactant and for ordinary by-products.", "net": {"reaction": "Co(acac)2(g) + CH3CH(CH3)OH(g) → Co(s) + CH3C(CH3)O(g) + 4 C2H4(g) + 2 CO2(g)", "electronic energy, and free energy at 200, 300 and 400 °C with each gas at 1 bar, in eV": {"rev-vdW-DF2": [2.74, -1.46, -2.25, -3.03], "r²SCAN+rVV10": [3.6, -0.6, -1.39, -2.17], "optB88-vdW": [2.74, -1.46, -2.25, -3.03], "RPBE": [1.28, -2.92, -3.71, -4.49]}, "agreement": "The functionals agree on the sign at 300 °C, where they differ by up to 2.32 eV, or 97% of its mean size.", "by_other_methods": {"about": "Enthalpy at 298 K, partly from measurement. The gases and the solid's free atoms are in each method, in Gaussians, with rev-vdW-DF2's vibrations. The atoms condense by their elements' measured enthalpies of sublimation (CRC Handbook, 2000), and a compound forms from its elements in rev-vdW-DF2. It has no spin–orbit coupling, whose lowering of a heavy atom would put deposition further downhill. No rate or simulation uses it. Against the tabulated enthalpies of 12 reductions of gaseous halides and oxides by H₂, the mean absolute error was 0.46 eV (20% of the mean size) in ωB97M-V, 0.55 (23%) in ωB97M(2) and 0.35 (15%) in CCSD(T). So ωB97M-V missed our pass mark (0.5 eV and 15%). On the 26 reactions by which the slabs' methods were checked, the mean absolute error was 0.72 eV (21% of the mean size) in ωB97M-V, 0.85 (25%) in ωB97M(2) and 0.32 (9.4%) in CCSD(T). On the 3 that burn ligands, the mean absolute error was 1.68 eV (2.7% of the mean size) in ωB97M-V, 1.68 (2.7%) in ωB97M(2) and 0.32 (2.1%) in CCSD(T) (on the 1 that gave a value). No scored case had Rh or Ir. The double hybrid ωB97M(2) can break down on Ni and Co complexes: it gives 4.0 eV for Ni(CO)4 → Ni + 4 CO, over twice CCSD(T)'s 1.9. No scored case had Co.", "enthalpy_at_25_°C_eV": {"ωB97M-V": 2.57, "ωB97M(2)": 2.66}}}, "doses": [{"dose": "Co(acac)2", "sum": "Co(acac)2(g) + 2 CHCC* → Co(s) + 4 C2H4(g) + 2 CO2(g) + 6 C*", "steps": [{"step": "Co(acac)2(g) → Co(acac)2*", "rev-vdW-DF2": [-2.58, 0.0, 3.7, 3.7, 3.6], "r²SCAN+rVV10": [-2.63, 0.0, 3.7, 3.7, 3.6], "optB88-vdW": [-2.51, 0.0, 3.7, 3.7, 3.6], "RPBE": [1.26, 1.26, -17.5, -15.1, -13.5]}, {"step": "Co(acac)2* → Co(CH3C(O)CHC(CH2)O)(acac)* + H*", "rev-vdW-DF2": [-0.37, 0.32, 10.5, 10.9, 11.2], "r²SCAN+rVV10": [-0.37, 0.38, 9.9, 10.4, 10.7], "optB88-vdW": [-0.29, 0.43, 9.4, 10.0, 10.4], "RPBE": [-0.11, 0.6, 7.6, 8.5, 9.1], "bonds_at_the_saddle": "C–H 1.46 Å", "log10_prefactor": 13.7}, {"step": "Co(CH3C(O)CHC(CH2)O)(acac)* → Co(acac)* + CH3C(O)CHC(CH2)O*", "note": "Its lowest proposed path only rose, with no saddle, so the barrier is a lower bound for that path.", "rev-vdW-DF2": [0.42, 0.75, 6.0, 7.2, 8.1], "r²SCAN+rVV10": [0.27, 0.29, 10.9, 11.3, 11.6], "optB88-vdW": [0.57, 0.84, 5.0, 6.5, 7.5], "RPBE": [0.26, 0.73, 6.1, 7.4, 8.2], "log10_prefactor": 13.8}, {"step": "Co(acac)* → Co(CH3C(O)CHC(CH2)O)* + H*", "rev-vdW-DF2": [-0.4, 0.44, 9.1, 9.8, 10.3], "r²SCAN+rVV10": [-0.47, 0.38, 9.8, 10.4, 10.8], "optB88-vdW": [-0.26, 0.45, 9.0, 9.7, 10.2], "RPBE": [-0.11, 0.32, 10.4, 10.9, 11.2], "bonds_at_the_saddle": "C–H 1.44 Å", "log10_prefactor": 13.7}, {"step": "Co(CH3C(O)CHC(CH2)O)* → Co* + CH3C(O)CHC(CH2)O*", "rev-vdW-DF2": [0.38, 0.68, 4.9, 6.2, 7.1], "r²SCAN+rVV10": [0.38, 0.38, 8.3, 9.0, 9.5], "optB88-vdW": [0.34, 0.62, 5.5, 6.7, 7.5], "RPBE": [0.35, 0.68, 4.8, 6.1, 7.0], "bonds_at_the_saddle": "Co–O 2.65 Å", "log10_prefactor": 12.1}, {"step": "CH3C(O)CHC(CH2)O* → CH2C(O)CHC(CH2)O* + H*", "times": "2", "rev-vdW-DF2": [-0.13, 0.78, 6.0, 7.2, 8.1], "r²SCAN+rVV10": [-0.29, 0.96, 4.1, 5.7, 6.8], "optB88-vdW": [-0.01, 0.84, 5.4, 6.7, 7.7], "RPBE": [0.14, 0.9, 4.7, 6.2, 7.2], "bonds_at_the_saddle": "C–H 1.51 Å", "log10_prefactor": 14.1}, {"step": "CH2C(O)CHC(CH2)O* → CH2C(O)CHC(CH)O* + H*", "times": "2", "rev-vdW-DF2": [0.21, 0.79, 6.2, 7.5, 8.4], "r²SCAN+rVV10": [0.13, 0.98, 4.2, 5.8, 7.0], "optB88-vdW": [0.27, 0.86, 5.5, 6.9, 7.8], "RPBE": [0.32, 0.91, 4.9, 6.4, 7.5], "bonds_at_the_saddle": "C–H 1.76 Å", "log10_prefactor": 14.5}, {"step": "CH2C(O)CHC(CH)O* → CH2C(O)CHC(C)O* + H*", "times": "2", "rev-vdW-DF2": [0.07, 0.61, 7.7, 8.7, 9.4], "r²SCAN+rVV10": [0.25, 0.79, 5.8, 7.1, 8.0], "optB88-vdW": [0.12, 0.66, 7.1, 8.2, 9.0], "RPBE": [0.15, 0.7, 6.7, 7.8, 8.7], "bonds_at_the_saddle": "C–H 1.65 Å", "log10_prefactor": 14.0}, {"step": "CH2C(O)CHC(C)O* → CH2C(O)CHCC* + O*", "times": "2", "rev-vdW-DF2": [-0.54, 0.99, 3.2, 5.0, 6.3], "r²SCAN+rVV10": [-0.34, 0.92, 4.0, 5.7, 6.8], "optB88-vdW": [-0.6, 0.98, 3.4, 5.2, 6.4], "RPBE": [-0.66, 1.08, 2.3, 4.3, 5.6], "bonds_at_the_saddle": "C–O 1.89 Å", "log10_prefactor": 13.8}, {"step": "CH2C(O)CHCC* → CCCHCO* + CH2*", "times": "2", "rev-vdW-DF2": [0.35, 0.65, 7.2, 8.3, 9.0], "r²SCAN+rVV10": [0.61, 0.66, 7.1, 8.2, 9.0], "optB88-vdW": [0.42, 0.73, 6.3, 7.5, 8.4], "RPBE": [0.44, 0.76, 6.0, 7.3, 8.2], "bonds_at_the_saddle": "C–C 1.97 Å", "log10_prefactor": 14.0}, {"step": "CCCHCO* → CHCC* + CO*", "times": "2", "rev-vdW-DF2": [-0.33, 0.53, 8.2, 9.2, 9.9], "r²SCAN+rVV10": [-0.25, 0.49, 8.7, 9.6, 10.2], "optB88-vdW": [-0.3, 0.53, 8.2, 9.2, 9.9], "RPBE": [-0.38, 0.32, 10.5, 11.0, 11.4], "bonds_at_the_saddle": "C–C 1.68 Å", "log10_prefactor": 13.9}, {"step": "CHCC* → C2* + CH*", "times": "4", "rev-vdW-DF2": [0.15, 1.06, 1.6, 3.6, 4.9], "r²SCAN+rVV10": [0.31, 1.14, 0.8, 2.8, 4.3], "optB88-vdW": [0.1, 1.03, 1.9, 3.8, 5.1], "RPBE": [0.17, 1.09, 1.3, 3.3, 4.7], "bonds_at_the_saddle": "C–C 2.19 Å", "log10_prefactor": 12.9}, {"step": "CO* + O* → CO2*", "times": "2", "rev-vdW-DF2": [1.2, 1.43, -2.2, 0.5, 2.4], "r²SCAN+rVV10": [1.07, 1.16, 0.7, 2.8, 4.4], "optB88-vdW": [1.15, 1.41, -2.0, 0.6, 2.5], "RPBE": [0.49, 1.3, -0.8, 1.6, 3.3], "bonds_at_the_saddle": "O–C 1.59 Å", "log10_prefactor": 13.0}, {"step": "CO2* → CO2(g)", "times": "2", "rev-vdW-DF2": [0.16, 0.16, 12.5, 12.6, 12.7], "r²SCAN+rVV10": [0.23, 0.23, 11.7, 12.0, 12.1], "optB88-vdW": [0.21, 0.21, 11.9, 12.1, 12.3], "RPBE": [-0.07, 0.0, 13.0, 13.1, 13.1], "log10_prefactor": 14.0}, {"step": "CH2* → CH* + H*", "times": "2", "rev-vdW-DF2": [-0.38, 0.19, 11.6, 11.9, 12.1], "r²SCAN+rVV10": [-0.24, 0.37, 9.7, 10.3, 10.7], "optB88-vdW": [-0.37, 0.22, 11.3, 11.6, 11.8], "RPBE": [-0.31, 0.25, 11.0, 11.4, 11.6], "bonds_at_the_saddle": "C–H 1.58 Å", "log10_prefactor": 13.5}, {"step": "CH* → C* + H*", "times": "6", "rev-vdW-DF2": [0.28, 1.03, 3.3, 5.1, 6.3], "r²SCAN+rVV10": [0.4, 1.22, 1.3, 3.4, 4.9], "optB88-vdW": [0.33, 1.09, 2.7, 4.5, 5.9], "RPBE": [0.44, 1.2, 1.6, 3.6, 5.1], "bonds_at_the_saddle": "C–H 1.66 Å", "log10_prefactor": 14.2}, {"step": "C2* + H* → CHC*", "times": "4", "rev-vdW-DF2": [-0.48, 0.74, 5.9, 7.3, 8.3], "r²SCAN+rVV10": [-0.34, 0.94, 3.8, 5.6, 6.8], "optB88-vdW": [-0.49, 0.76, 5.7, 7.1, 8.1], "RPBE": [-0.53, 0.78, 5.5, 7.0, 8.0], "bonds_at_the_saddle": "C–H 1.69 Å", "log10_prefactor": 13.9}, {"step": "CHC* + H* → C2H2*", "times": "4", "rev-vdW-DF2": [-0.25, 0.68, 6.4, 7.6, 8.5], "r²SCAN+rVV10": [-0.32, 0.85, 4.6, 6.2, 7.3], "optB88-vdW": [-0.28, 0.7, 6.2, 7.5, 8.4], "RPBE": [-0.34, 0.73, 5.9, 7.2, 8.2], "bonds_at_the_saddle": "C–H 1.68 Å", "log10_prefactor": 13.6}, {"step": "C2H2* + H* → CH2CH*", "times": "4", "rev-vdW-DF2": [0.77, 0.94, 2.6, 4.4, 5.7], "r²SCAN+rVV10": [0.94, 0.98, 2.2, 4.1, 5.4], "optB88-vdW": [0.68, 0.93, 2.7, 4.5, 5.8], "RPBE": [0.64, 0.89, 3.1, 4.8, 6.0], "bonds_at_the_saddle": "C–H 1.22 Å", "log10_prefactor": 12.7}, {"step": "CH2CH* + H* → C2H4*", "times": "4", "rev-vdW-DF2": [-0.03, 0.49, 7.9, 8.9, 9.5], "r²SCAN+rVV10": [-0.16, 0.5, 7.9, 8.8, 9.5], "optB88-vdW": [-0.08, 0.53, 7.5, 8.5, 9.2], "RPBE": [-0.15, 0.53, 7.4, 8.5, 9.2], "bonds_at_the_saddle": "C–H 1.67 Å", "log10_prefactor": 13.2}, {"step": "C2H4* → C2H4(g)", "times": "4", "rev-vdW-DF2": [1.15, 1.15, 4.5, 6.6, 8.0], "r²SCAN+rVV10": [1.33, 1.33, 2.7, 5.1, 6.7], "optB88-vdW": [1.04, 1.04, 5.7, 7.6, 8.9], "RPBE": [0.28, 0.28, 13.0, 13.1, 13.1], "log10_prefactor": 16.7}, {"step": "Co* → Co(s)", "reaction_energy_eV": {"rev-vdW-DF2": -1.03, "r²SCAN+rVV10": -0.95, "optB88-vdW": -0.98, "RPBE": -0.94}}]}, {"dose": "CH3CH(CH3)OH", "sum": "CH3CH(CH3)OH(g) + 6 C* → CH3C(CH3)O(g) + 2 CHCC*", "steps": [{"step": "CH3CH(CH3)OH(g) → CH3CH(CH3)OH*", "rev-vdW-DF2": [-0.7, 0.0, 5.0, 5.0, 4.9], "r²SCAN+rVV10": [-0.85, 0.0, 5.0, 5.0, 4.9], "optB88-vdW": [-0.78, 0.0, 5.0, 5.0, 4.9], "RPBE": [0.08, 0.08, 0.0, 0.4, 0.7]}, {"step": "CH3CH(CH3)OH* → CH3CH(CH3)O* + H*", "rev-vdW-DF2": [-0.89, 0.73, 6.9, 8.0, 8.7], "r²SCAN+rVV10": [-1.15, 0.71, 7.1, 8.1, 8.9], "optB88-vdW": [-0.87, 0.78, 6.4, 7.6, 8.4], "RPBE": [-0.53, 0.96, 4.5, 6.0, 7.0], "bonds_at_the_saddle": "O–H 1.26 Å", "log10_prefactor": 14.4}, {"step": "CH3CH(CH3)O* → CH3C(CH3)O* + H*", "rev-vdW-DF2": [0.31, 0.87, 5.4, 6.7, 7.7], "r²SCAN+rVV10": [0.34, 0.99, 4.1, 5.6, 6.7], "optB88-vdW": [0.4, 0.98, 4.2, 5.8, 6.9], "RPBE": [0.58, 1.12, 2.7, 4.5, 5.8], "bonds_at_the_saddle": "C–H 1.57 Å", "log10_prefactor": 14.3}, {"step": "CH3C(CH3)O* → CH3C(CH3)O(g)", "rev-vdW-DF2": [0.92, 0.92, 9.0, 10.6, 11.7], "r²SCAN+rVV10": [1.22, 1.22, 5.8, 7.9, 9.4], "optB88-vdW": [0.93, 0.93, 8.8, 10.5, 11.6], "RPBE": [-0.34, 0.0, 13.0, 13.1, 13.1], "log10_prefactor": 18.7}, {"step": "C* + H* → CH*", "times": "2", "rev-vdW-DF2": [-0.28, 0.75, 5.6, 7.0, 8.0], "r²SCAN+rVV10": [-0.4, 0.82, 4.9, 6.4, 7.5], "optB88-vdW": [-0.33, 0.76, 5.5, 7.0, 8.0], "RPBE": [-0.44, 0.75, 5.6, 7.0, 8.0], "bonds_at_the_saddle": "C–H 1.66 Å", "log10_prefactor": 13.7}, {"step": "2 C* → C2*", "times": "2", "rev-vdW-DF2": [-0.29, 1.16, 1.1, 3.2, 4.8], "r²SCAN+rVV10": [-1.29, 0.87, 4.3, 5.9, 7.0], "optB88-vdW": [-0.31, 1.18, 0.9, 3.1, 4.6], "RPBE": [-0.58, 1.06, 2.2, 4.2, 5.5], "bonds_at_the_saddle": "C–C 1.90 Å", "log10_prefactor": 13.5}, {"step": "C2* + CH* → CHCC*", "times": "2", "rev-vdW-DF2": [-0.15, 0.91, 3.1, 4.8, 6.0], "r²SCAN+rVV10": [-0.31, 0.83, 3.9, 5.5, 6.6], "optB88-vdW": [-0.1, 0.93, 2.9, 4.6, 5.9], "RPBE": [-0.17, 0.92, 3.0, 4.7, 5.9], "bonds_at_the_saddle": "C–C 2.19 Å", "log10_prefactor": 12.8}]}]}, "competing_reactions": {"fastest_steps_of_each_reactant_and_ligand": {"Co(acac)2*": [{"step": "Co(acac)2* → Co(CH3C(O)CHC(CH2)O)(acac)* + H*", "values": "as above"}, {"step": "Co(acac)2* → Co(acac)* + acac*", "note": "Its top isn't a converged saddle, but is held where a learned potential's was.", "rev-vdW-DF2": [0.16, 0.1, 2.2, 3.7], "r²SCAN+rVV10": [-0.04, 0.97, 2.6, 4.3, 5.5], "optB88-vdW": [0.28, 1.38, -1.8, 0.7, 2.4], "RPBE": [0.0, 1.44, -2.4, 0.2, 2.0], "log10_prefactor": 12.8}, {"step": "Co(acac)2* + H* → Co(acac)* + Hacac*", "note": "Its top isn't a converged saddle, but is held where a learned potential's was.", "rev-vdW-DF2": [0.85, -3.3, -0.1, 2.2], "r²SCAN+rVV10": [0.94, 1.54, -2.3, 0.8, 2.9], "optB88-vdW": [0.96, 1.66, -3.6, -0.4, 1.9], "RPBE": [0.6, 1.37, -0.5, 2.2, 4.1], "log10_prefactor": 14.3}, {"step": "Co(acac)2* → Co(acac)2(g)", "rev-vdW-DF2": [2.58, 2.58, -6.7, -1.8, 1.6], "r²SCAN+rVV10": [2.63, 2.63, -7.2, -2.3, 1.2], "optB88-vdW": [2.51, 2.51, -6.0, -1.3, 2.0], "RPBE": [-1.26, 0.0, 13.0, 13.1, 13.1], "log10_prefactor": 20.8}], "CH3CH(CH3)OH*": [{"step": "CH3CH(CH3)OH* → CH3CH(CH3)OH(g)", "rev-vdW-DF2": [0.7, 0.7, 9.6, 10.7, 11.5], "r²SCAN+rVV10": [0.85, 0.85, 8.1, 9.5, 10.4], "optB88-vdW": [0.78, 0.78, 8.8, 10.1, 10.9], "RPBE": [-0.08, 0.0, 13.0, 13.1, 13.1], "log10_prefactor": 16.9}, {"step": "CH3CH(CH3)OH* → CH3CH(CH3)O* + H*", "values": "as above"}, {"step": "CH3CH(CH3)OH* → CH3CH(CH2)OH* + H*", "rev-vdW-DF2": [0.11, 0.86, 4.4, 5.7, 6.7], "r²SCAN+rVV10": [0.01, 0.95, 3.4, 4.9, 6.0], "optB88-vdW": [0.23, 0.96, 3.3, 4.8, 5.9], "RPBE": [0.54, 1.17, 1.0, 3.0, 4.3], "bonds_at_the_saddle": "C–H 1.54 Å", "log10_prefactor": 13.2}], "acac*": [{"step": "acac* → CH3C(O)CHC(CH2)O* + H*", "rev-vdW-DF2": [-0.12, 0.85, 5.8, 7.1, 8.1], "r²SCAN+rVV10": [-0.06, 0.93, 4.9, 6.4, 7.5], "optB88-vdW": [0.0, 0.94, 4.8, 6.3, 7.4], "RPBE": [0.15, 1.02, 3.9, 5.6, 6.8], "bonds_at_the_saddle": "C–H 1.54 Å", "log10_prefactor": 14.6}]}, "the_precursor_alone": {"about": "One dose and purge of the precursor on the clean face at 400 °C, in rev-vdW-DF2's simulation.", "gases_given_off_less_taken_up_per_nm2": {"H2(g)": 16, "CO(g)": 9.0, "Co(acac)2(g)": -2.3, "CO2(g)": 0.14}, "left_on_each_nm2": {"C*": 14}, "one_of_its_routes": "Co(acac)2(g) → Co(s) + 4 CO(g) + 7 H2(g) + 6 C*", "steps": [{"step": "Co(acac)2(g) → Co(acac)2*", "values": "as above"}, {"step": "Co(acac)2* → Co(CH3C(O)CHC(CH2)O)(acac)* + H*", "values": "as above"}, {"step": "Co(CH3C(O)CHC(CH2)O)(acac)* → Co(acac)* + CH3C(O)CHC(CH2)O*", "values": "as above"}, {"step": "Co(acac)* → Co(CH3C(O)CHC(CH2)O)* + H*", "values": "as above"}, {"step": "Co(CH3C(O)CHC(CH2)O)* → Co* + CH3C(O)CHC(CH2)O*", "values": "as above"}, {"step": "CH3C(O)CHC(CH2)O* → CH2C(O)CHC(CH2)O* + H*", "times": "2", "values": "as above"}, {"step": "CH2C(O)CHC(CH2)O* → CH2C(O)CHC(CH)O* + H*", "times": "2", "values": "as above"}, {"step": "CH2C(O)CHC(CH)O* → CH2C(O)CHC(C)O* + H*", "times": "2", "values": "as above"}, {"step": "CH2C(O)CHC(C)O* → CC(O)CHCO* + CH2*", "times": "2", "rev-vdW-DF2": [0.73, 0.98, 3.9, 5.6, 6.8], "r²SCAN+rVV10": [1.36, 1.36, -0.2, 2.2, 3.9], "optB88-vdW": [0.77, 1.02, 3.5, 5.2, 6.5], "RPBE": [0.57, 1.0, 3.7, 5.4, 6.6], "bonds_at_the_saddle": "C–C 2.04 Å", "log10_prefactor": 14.2}, {"step": "CC(O)CHCO* → OCCHCO* + C*", "times": "2", "rev-vdW-DF2": [-0.1, 0.62, 6.8, 7.9, 8.6], "r²SCAN+rVV10": [0.21, 0.81, 4.8, 6.2, 7.2], "optB88-vdW": [-0.12, 0.62, 6.8, 7.9, 8.6], "RPBE": [0.04, 0.74, 5.5, 6.8, 7.7], "bonds_at_the_saddle": "C–C 1.92 Å", "log10_prefactor": 13.3}, {"step": "OCCHCO* → CHCO* + CO*", "times": "2", "rev-vdW-DF2": [-0.78, 0.45, 9.2, 10.0, 10.6], "r²SCAN+rVV10": [-0.72, 0.51, 8.6, 9.5, 10.1], "optB88-vdW": [-0.73, 0.47, 8.9, 9.8, 10.4], "RPBE": [-0.91, 0.27, 11.1, 11.5, 11.9], "bonds_at_the_saddle": "C–C 1.73 Å", "log10_prefactor": 13.9}, {"step": "CHCO* → CO* + CH*", "times": "2", "rev-vdW-DF2": [-0.47, 0.44, 8.9, 9.7, 10.2], "r²SCAN+rVV10": [-0.01, 0.66, 6.5, 7.7, 8.5], "optB88-vdW": [-0.53, 0.42, 9.1, 9.8, 10.3], "RPBE": [-0.51, 0.37, 9.6, 10.3, 10.7], "bonds_at_the_saddle": "C–C 1.76 Å", "log10_prefactor": 13.5}, {"step": "CO* → CO(g)", "times": "4", "rev-vdW-DF2": [1.79, 1.79, -2.8, 0.4, 2.6], "r²SCAN+rVV10": [1.69, 1.69, -1.8, 1.2, 3.3], "optB88-vdW": [1.71, 1.71, -2.0, 1.0, 3.2], "RPBE": [1.22, 1.22, 3.2, 5.3, 6.8], "log10_prefactor": 16.1}, {"step": "CH2* → CH* + H*", "times": "2", "values": "as above"}, {"step": "CH* → C* + H*", "times": "4", "values": "as above"}, {"step": "2 H* → H2*, with no saddle by assumption", "times": "7", "note": "Many starts of H2* fell apart as they relaxed on the learned potential PET-MAD, so the simulation lets it split and rejoin with no saddle, beside any path that has one. DFT didn't test that.", "reaction_energy_eV": {"rev-vdW-DF2": 0.81, "r²SCAN+rVV10": 0.94, "optB88-vdW": 0.78, "RPBE": 0.78}}, {"step": "H2* → H2(g)", "times": "7", "rev-vdW-DF2": [0.29, 0.29, 11.6, 12.0, 12.3], "r²SCAN+rVV10": [0.34, 0.34, 11.0, 11.6, 11.9], "optB88-vdW": [0.22, 0.22, 12.4, 12.7, 12.9], "RPBE": [0.02, 0.02, 13.0, 13.1, 13.1], "log10_prefactor": 14.6}, {"step": "Co* → Co(s)", "values": "as above"}]}, "by_thermodynamics": {"about": "Each reactant's most favourable overall reaction by itself or with the film, whatever its rate, among the calculated solids and this network's gases, by rev-vdW-DF2's free energy at 300 °C.", "Co(acac)2": {"reaction": "Co(acac)2(g) → Co(s) + 9/2 C(s) + 2 CO2(g) + 7/2 CH4(g)", "electronic energy, and free energy at 200, 300 and 400 °C with each gas at 1 bar, in eV": {"rev-vdW-DF2": [-2.98, -6.06, -6.64, -7.2], "r²SCAN+rVV10": [-2.51, -5.58, -6.16, -6.72], "optB88-vdW": [-2.88, -5.96, -6.53, -7.1], "RPBE": [-3.25, -6.33, -6.91, -7.47]}, "agreement": "The functionals agree on the sign at 300 °C, where they differ by up to 0.75 eV, or 11% of its mean size."}, "CH3CH(CH3)OH": {"reaction": "CH3CH(CH3)OH(g) → 1/2 C(s) + 1/2 CO2(g) + 2 CH4(g)", "electronic energy, and free energy at 200, 300 and 400 °C with each gas at 1 bar, in eV": {"rev-vdW-DF2": [-0.65, -1.7, -1.89, -2.07], "r²SCAN+rVV10": [-0.63, -1.68, -1.87, -2.05], "optB88-vdW": [-0.7, -1.75, -1.94, -2.12], "RPBE": [-0.94, -1.99, -2.18, -2.36]}, "agreement": "The functionals agree on the sign at 300 °C, where they differ by up to 0.31 eV, or 16% of its mean size."}}, "decomposition_in_the_gas": {"method": "Single points in Gaussian bases in our DFT code, on PBE0-D3(BJ) structures, for the single steps that a search with the learned potential OrbMol-v2 found likeliest. Saddles have transition-state theory's rates, and bonds that break without one a ceiling, from rejoining at every collision. The rates are for 10 Pa of the vapour in 100 Pa of N2, and are forward ones alone, so less is lost where the products rejoin. Surfaces, chains and routes of several steps aren't counted, and can be far faster. Against 5 measured rates of silanes' and aluminium alkyls' eliminations at high pressure, the rates were off by a mean factor of 18.1 in ωB97M-V, 19.8 in PBE0-D3(BJ) and 86.0 in r²SCAN-D4. As free-energy barriers, in ωB97M-V, 8 differences between them of over 0.2 eV (0.68 on average) were 29% off, and 100% had the right sign. So ωB97M-V missed our pass mark (tenfold, with differences under 50% off and 85% right in sign). No transition metal's rate was checked, nor the slowing at low pressure. These rates aren't in the simulation.", "Co(acac)2": {"fastest_at_400_°C": "Co(acac)2 → Co(acac)(CH3) + CH3C(O)CHCO", "log10 of a ceiling on the calculated channels' forward rate per second at 200, 300 and 400 °C": {"ωB97M-V": [-13.3, -8.4, -4.9], "PBE0-D3(BJ)": [-13.6, -8.6, -5.1], "r²SCAN-D4": [-11.6, -6.2, -3.0], "ωB97M(2)": [-12.9, -8.0, -4.6]}}, "CH3CH(CH3)OH": {"fastest_at_400_°C": "CH3CH(CH3)OH → CH3CHCH2 + H2O", "log10 of the calculated channels' forward rate per second at 200, 300 and 400 °C": {"ωB97M-V": [-16.1, -10.9, -7.3], "PBE0-D3(BJ)": [-15.7, -10.5, -6.9], "r²SCAN-D4": [-14.0, -9.2, -5.6], "ωB97M(2)": [-16.6, -11.3, -7.6], "CCSD(T)": [-16.9, -11.6, -7.8]}}}}, "simulated_growth": {"about": "Simulated every 25 °C. Growth is the metal's atoms a nm² in the last cycle, and counts from 0.15. It's unlimited, as in chemical vapour deposition, if it's over 30 or if a dose of the precursor by itself still deposits over a quarter as much after 200 to 1,900 s of it, on the shared steps, which lack any traps or routes that this cycle's add. That deposit may then still be changing, by tenfold or more. What one reactant deposits otherwise is named at about that share, and etching is a net loss of the metal. Such rates assume an endless supply of gas. Self-limited growth needn't be saturated, since the cycle may clear the residues that stop a reactant by itself. A window is where growth is self-limited, the metal's share of the deposit is within 9 at.% of the film's, the precursor doesn't go on depositing with its residues, and no foreign solid is named. One is named only if it's favoured at the end of every dose (in unlimited growth, of the precursor's), among the elements and the incomplete set of compounds, nearly all binary, that were calculated. The face also has to hold over one atom a nm² of each of its foreign elements, even if only in whole ligands, so a solid may be favoured within a window too. Of several, the one that gains most for each of its atoms is named, though another may be more stable. All four functionals put every checked deposition from a halide, a carbonyl or RuO4 too far uphill, by about half of its enthalpy's mean size, so a lack of growth, or etching, may be false even where they agree.", "doubt": "With no Hubbard U, rev-vdW-DF2 forms CoO from its elements with a static energy of -1.58 eV, 32% less in size than r²SCAN+rVV10's -2.33, so it may miss an oxide. The precursor's carbon has no sink in the model's main runs, so any that stays shuts the face, and limits the growth by assumption. A lack of deposition by the precursor alone, or a window's upper end, is therefore no sign that it's stable. In the other limit, if its carbon can also become graphite with no barrier, which may be too easy, the precursor alone first goes on depositing at 150 °C in rev-vdW-DF2. Only bare C atoms and chains become graphite, so any other fragments can jam the face, and delay that by over 100 K. Each functional takes free Co(acac)2 at its own lowest spin, with 1 unpaired electron in rev-vdW-DF2, but 3 in r²SCAN+rVV10. On the face they all began from rev-vdW-DF2's spin, so one that favours another may bind it too weakly, by up to several tenths of an eV. Near or below the simulated amounts of C*, DFT's layers rebuild the face or react, so their saturation is unsure, and a real face may go on reacting.", "rev-vdW-DF2": {"outcomes": {"50 to 650 °C": "no growth of Co, with solid C favoured"}, "°C": [100, 150, 200, 250, 300, 350, 400], "Co in a cycle": [0, 0, 0, 0, 0, 0, 0], "Co from the precursor alone, with no sink for its carbon": [0, 0, 0, 0, 0, 0, 0], "Co from the precursor alone, if its residues can form solids, and its carbon graphite, with no barrier": [0, 0.22, 7.0, 100, 940, 5800, 26000], "C left in broken ligands by its first dose": [12, 12, 14, 14, 14, 14, 14], "at_400_°C_where_the_cycles_give_no_growth": {"left_on_each_nm2": {"C*": 14}, "most_limiting_step": "The face is still slowly filling with C, of which the doses remove less than they bring."}}, "r²SCAN+rVV10": {"outcomes": {"50 to 650 °C": "no growth of Co, with solid C favoured"}, "°C": [100, 150, 200, 250, 300, 350, 400], "Co in a cycle": [0, 0, 0, 0, 0, 0, 0], "Co from the precursor alone, with no sink for its carbon": [0, 0, 0, 0, 0, 0, 0], "Co from the precursor alone, if its residues can form solids, and its carbon graphite, with no barrier": [0, 0.0071, 0.5, 5.6, 33, 21, 8.0], "C left in broken ligands by its first dose": [12, 12, 13, 12, 12, 11, 9.0], "at_400_°C_where_the_cycles_give_no_growth": {"left_on_each_nm2": {"C2*": 3.9, "CHCC*": 0.63, "C*": 0.6, "O*": 0.33}, "most_limiting_step": "None was found within a few cycles, but making C2H2* → C2H2(g) ten times faster both ways helps later. Over the last 20 of 200 more cycles the mean growth is 0.0015 with that haste, and 0.00029 without. No other step was followed so long."}}, "optB88-vdW": {"outcomes": {"50 to 650 °C": "no growth of Co, with solid C favoured"}, "°C": [100, 150, 200, 250, 300, 350, 400], "Co in a cycle": [0, 0, 0, 0, 0, 0, 0], "Co from the precursor alone, with no sink for its carbon": [0, 0, 0, 0, 0, 0, 0], "Co from the precursor alone, if its residues can form solids, and its carbon graphite, with no barrier": [0.017, 0.68, 18, 220, 1300, 1200, 58], "C left in broken ligands by its first dose": [11, 11, 14, 14, 13, 13, 14], "at_400_°C_where_the_cycles_give_no_growth": {"left_on_each_nm2": {"C*": 14, "C2*": 0.059}, "most_limiting_step": "C2H2* → C2H2(g), in the dose and purge of CH3CH(CH3)OH. Its barrier on the bare face is 2.76 eV. Made ten times faster both ways, it raises the growth a few cycles later from 1.7e-05 to 3.1e-05, the most of 2 tried that pile up no residue. Over the last 20 of 200 more cycles the mean growth is 0.00011 with that haste, and 8.8e-06 without."}}, "RPBE": {"outcomes": {"50 to 650 °C": "no growth of Co"}, "°C": [100, 150, 200, 250, 300, 350, 400], "Co in a cycle": [0, 0, 0, 0, 0, 0, 0], "Co from the precursor alone, with no sink for its carbon": [0, 0, 0, 0, 0, 0, 0], "Co from the precursor alone, if its residues can form solids, and its carbon graphite, with no barrier": [0, 0, 0, 0, 0, 0, 0], "C left in broken ligands by its first dose": [0, 0, 0, 0, 0, 0, 0], "at_400_°C_where_the_cycles_give_no_growth": {"left_on_each_nm2": {}}}, "rev-vdW-DF2, if every adsorbate crowds every other": {"50 to 650 °C": "no growth of Co, with solid C favoured"}}, "one_simulated_cycle": {"about": "Cycle 100 of rev-vdW-DF2's simulation at 400 °C, on each nm². Only the largest amounts are given.", "doses": [{"dose": "Co(acac)2", "gases_given_off_less_taken_up": {}, "left_after_its_purge": {"C*": 14}}, {"dose": "CH3CH(CH3)OH", "gases_given_off_less_taken_up": {"CH3CH(CH3)OH(g)": -0.0088, "H2(g)": 0.0087, "CH3C(CH3)O(g)": 0.0086}, "left_after_its_purge": {"C*": 14}}]}, "simulated_window_up_to_400_°C": {"rev-vdW-DF2": "none", "r²SCAN+rVV10": "none", "optB88-vdW": "none", "RPBE": "none", "agreement": "No functional has one.", "rev-vdW-DF2, if every adsorbate crowds every other": "none"}}